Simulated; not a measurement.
{"formula": "IO2F", "space_group": "P2_12_12_1", "property": "piezoelectric response", "method": {"name": "r²SCAN+rVV10, from the Berry phases and stresses of strained cells, the Born charges and the vibrations at Γ, at 0 K, with the response to a field in r²SCAN", "program": "dft", "known_error": "In our tests of r²SCAN on three crystals like wurtzite, d₃₃ was 2 to 20% from the measured one, and a soft crystal's coefficients, or those whose electrons' and atoms' parts largely cancel, can be much further off."}, "notes": ["The coefficients are the independent ones of one domain, in Voigt's notation, with x along a and y in the plane of a and b. e is for a held strain, and d for a free crystal. Both change sign in the inverted crystal.", "The values leave out spin–orbit coupling.", "The remaining notes are on the crystal's structure and ground state.", "The gap of a halide in r²SCAN+rVV10 is typically 25 to 35% too narrow, by our tests.", "With spin–orbit coupling a gap in r²SCAN+rVV10 is usually too narrow, so it needn't be nearer the real one than the gap without."], "structure": {"cell": {"a": 5.341, "b": 5.613, "c": 7.572}, "sites": [["I", "4a", 0.2092, 0.1071, 0.1677], ["O", "4a", 0.0696, 0.4479, 0.2567], ["O", "4a", 0.1031, 0.1682, 0.9488], ["F", "4a", 0.1313, 0.1793, 0.5808]], "relaxed_in": "r²SCAN+rVV10", "starting_structure": "a measured one from the Crystallography Open Database"}, "values": {"largest_longitudinal_e_C_per_m2": 0.97, "largest_longitudinal_d_pC_per_N": 18.1, "largest_shear_d_pC_per_N": 35.5, "size_of_hydrostatic_d_pC_per_N": 0.0, "largest_longitudinal_g_mV_m_per_N": 142, "largest_thickness_coupling_k2_percent": 12.9, "largest_shear_thickness_coupling_k2_percent": 22.2, "largest_clamped_film_e31f_C_per_m2": 1.0, "largest_harvesting_figure_GPa": 9.8, "e_C_per_m2": {"e14": 0.66, "e25": 0.87, "e36": 1.0}, "d_pC_per_N": {"d14": 24.6, "d25": 35.5, "d36": 33.8}, "elastic_constants_GPa": {"C11": 38.7, "C12": 26.3, "C13": 10.6, "C22": 59.9, "C23": 15.7, "C33": 59.0, "C44": 26.8, "C55": 24.5, "C66": 29.7}}, "ground_state": {"method": "r²SCAN+rVV10", "program": "dft", "energy_above_hull_meV_per_atom": 0, "magnetic_order": "none"}, "notes_on_the_results": {"notes": ["The longitudinal e is largest in size along (x, y, z) = (0.58, 0.58, 0.58), at +0.97 C/m². Of that, +0.12 comes from the electrons with the atoms held, and +0.85 from the atoms' shifts.", "A plate's most nearly longitudinal thickness vibration has a coupling k² of up to 12.9%, with the plate's normal along (x, y, z) = (0.65, 0.48, 0.59). Along it, the static permittivity with the cell held is 11.0, and the stiffness against stretching is 62 GPa. A shear thickness vibration's k² is up to 22.2%, with the normal along (x, y, z) = (0.00, 0.67, 0.74). Its motion is along (x, y, z) = (1.00, 0.00, 0.00), with an e of 0.93 C/m² in size and a stiffness at zero field of 26.8 GPa. The static permittivity along that normal is 12.8.", "In a film that its substrate holds in the plane, the transverse coefficient e₃₁,f, which is the charge on its faces for a stretch in the plane, is up to 1.00 C/m² in size, with the film's normal along c. With that normal, e₃₁,f is −1.00 C/m² for a stretch along (x, y, z) = (0.71, −0.71, 0.00), against +1.00 for one across that. Of the −1.00, −0.15 comes from the electrons with the atoms held, and −0.85 from the atoms' shifts, to which the vibration at 690 cm⁻¹ (87% O, by kinetic energy) gives −0.56. The harvesting figure e₃₁,f²/ε is up to 9.8 GPa, with the normal along c, where the film's relative permittivity is 11.6.", "In size, the largest longitudinal d is 18.1 pC/N, along (x, y, z) = (0.58, 0.58, 0.58). The largest voltage coefficient g of a plate with electrodes on its faces, which is d over the free crystal's permittivity, both along its normal, is 142 mV m/N, along (x, y, z) = (0.64, 0.53, 0.56). The largest shear coefficient of any cut is 35.5 pC/N in size, with the field along b, and the shear in the plane normal to the field. The crystal isn't polar, so an equal pressure on all sides gives no polarisation.", "The remaining notes are on the crystal's structure and ground state.", "An estimate puts this formula's other structure higher. It rests on a stored DFT result in the DFT code's r²SCAN, shifted by a fit to the scale of the DFT code's r²SCAN+rVV10. Only the shift depends on a structure that a learned potential relaxed."]}, "run_times": {"this_property": ["r²SCAN+rVV10 finite-difference Γ-point phonons with their ground state (16 atoms, 36 k-points): 71 s on 16 vCPUs (AMD EPYC).", "r²SCAN DFPT permittivity and Born charges with their ground state (16 atoms, 36 k-points, further k-points of its own for the field's response): 16 s on 16 vCPUs (AMD EPYC).", "r²SCAN+rVV10 single point with Berry-phase polarisation, 7 runs (16 atoms, 100 k-points): 17 to 24 s each on 4 vCPUs (AMD EPYC), summing to 2.5 min.", "Together these used 33 vCPU-minutes."]}}